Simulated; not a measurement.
{"material": "Pnma HfSi(210) on I4/mcm CuAl₂(101)", "family": "joints between two conductors", "design": {"substrate": "CuAl2", "film": "HfSi", "fit": 1}, "method": "One abrupt interface between two stoichiometric slabs in vacuum, at 0 K, with the film strained to the substrate. Indices are on the axes of each space group's standard setting. Each crystal was relaxed beforehand in r²SCAN+rVV10 in VASP. The learned potential PET-MAD ranked its faces and endings, and with D3 chose the arrangement, and but for magnetic metals and some other magnets set the film's thinning and inner displacements and each slab's far face, which DFT holds as they are. r²SCAN+rVV10 in our DFT code (PAW, 480 eV, dipole correction) relaxed up to 6 Å on each side of the interface, and the same atoms of each slab alone, for up to three pairs of endings. The values are those of the pair with the highest work of separation less the cost of its two cuts, which is the potential's less what the bare slabs gain in DFT.", "check_against_measurements": {"summary": "The works were compared with published values for 30 pairs. The 6 pairs of solid elements, whose values rest on estimated surface energies, were 0.27 J/m² off (root mean square), but the 24 of a metal on a carbide, nitride or boride, mostly measured as liquid drops and then raised by 28% (the median by which the solid metals' calculated surface energies exceed their liquids' measured surface tensions), were 1.3 J/m² too high on average, and their differences hardly beat predicting none (1.15 against 1.26 J/m²). The work functions of 41 faces, nearly all of elements, were 0.31 eV off, and 0.11 eV too low on average. Works between other compounds, and the distance, are unchecked. About a fifth of the library was added after this comparison: most of its magnets, ordered alloys and semimetals, every crystal of over 24 atoms, and those with Pr, Nd or a noble gas.", "properties": {"work of separation": {"bar": "missed, with an error in a change of 1.18 J/m², against a bar of 0.45 and 1.44 for predicting no change", "least_change_taken_as_resolved": "1.45 J/m²"}, "contact potential": {"bar": "missed, with an error in a change of 0.41 eV, against a bar of 0.30 and 0.82 for predicting no change", "least_change_taken_as_resolved": "0.45 eV"}}}, "warnings": ["Nothing tests how far the two crystals would react in time, or whether this interface could be grown. Other faces, endings or oxygen contents can give very different values."], "substrate": {"formula": "CuAl2", "space_group": "I4/mcm", "lattice_lengths_A": [5.99, 5.99, 4.791], "face": "(101)", "cells_in_the_ending": 1, "outer_planes_before_relaxing": "Al, Cu at 0.3 Å, Al at 0.7 Å, Al at 1.9 Å", "on_the_relaxed_bare_face": "each element's outermost atom lies at a depth of 0.0 Å for Al and 0.3 Å for Cu", "bare_work_function_eV": 4.68}, "film": {"formula": "HfSi", "space_group": "Pnma", "lattice_lengths_A": [6.853, 3.761, 5.218], "face": "(210)", "cells_in_the_ending": 1, "outer_planes_before_relaxing": "Hf₂Si₂, Hf₂Si₂ at 0.8 Å, Hf₂Si₂ at 2.6 Å", "on_the_relaxed_bare_face": "each element's outermost atom lies at a depth of 0.0 Å for Si and 0.4 Å for Hf", "note": "The lattice lengths are the unstrained crystal's, and the bare levels the strained film's.", "bare_work_function_eV": 4.2}, "fit": "3 cells of HfSi(210) on 7 of CuAl₂(101), with [1-21] along [31-3], in 160.8 Å² and 267 atoms; the film is strained by +4.0% and −2.9% in the plane and +0.3% along its normal", "values": {"work_of_separation_J_per_m2": 2.28, "shortest_distance_across_A": 2.37, "contact_potential_eV": -0.48}, "standard_errors": {}, "definitions": {"work_of_separation_J_per_m2": "The energy to part the interface into two relaxed slabs, with the film still strained.", "shortest_distance_across_A": "The shortest distance between an atom of the substrate and one of the film.", "contact_potential_eV": "The film's work function less the substrate's, on the bare faces that join."}, "search": ["the learned potential PET-MAD, with D3's dispersion, relaxed 32 placings, and has a work of separation of 2.66 J/m² for this one", "CuAl₂ ends, before relaxing and in one cell of its face, in Al, Cu at 0.3 Å, Al at 0.7 Å, Al at 1.9 Å", "HfSi ends, before relaxing and in one cell of its face, in Hf₂Si₂, Hf₂Si₂ at 0.8 Å, Hf₂Si₂ at 2.6 Å"], "other_endings": [], "bonding": "shortest distance across 2.37 Å (Si–Cu, the film's atom first); contacts within 1.17 times their covalent radii and 0.7 Å of both atoms' shortest: Si–Cu 3.7 per nm² at 2.37–2.78 Å, Si–Al 5.6 per nm² at 2.41–2.68 Å, Hf–Cu 6.8 per nm² at 2.65–3.29 Å, Hf–Al 13.1 per nm² at 2.76–3.30 Å", "structure": {"cell_A": [[7.225, 9.442, 0.0], [-13.419, 4.721, 0.0], [0.0, 0.0, 38.4]], "symbols": "Al Cu Al Al Cu Al Al Cu Al Al Cu Al Al Cu Al Al Cu Al Al Cu Al Al Cu Al Al Cu Al Al Cu Al Al Cu Al Al Cu Al Al Cu Al Al Cu Al Al Cu Al Al Cu Al Al Cu Al Al Cu Al Al Cu Al Al Cu Al Al Cu Al Al Cu Al Al Cu Al Al Cu Al Al Cu Al Al Cu Al Al Cu Al Al Cu Al Al Cu Al Al Cu Al Al Cu Al Al Cu Al Al Cu Al Al Cu Al Al Cu Al Al Cu Al Al Cu Al Al Cu Al Al Cu Al Al Cu Al Al Cu Al Al Cu Al Al Cu Al Al Cu Al Al Cu Al Al Cu Al Al Cu Al Al Cu Al Al Cu Al Si Si Hf Hf Hf Hf Si Si Si Si Hf Hf Hf Hf Si Si Si Si Hf Hf Hf Hf Si Si Si Si Hf Hf Hf Hf Si Si Si Si Hf Hf Hf Hf Si Si Si Si Hf Hf Hf Hf Si Si Si Si Hf Hf Hf Hf Si Si Si Si Hf Hf Hf Hf Si Si Si Si Hf Hf Hf Hf Si Si Si Si Hf Hf Hf Hf Si Si Si Si Hf Hf Hf Hf Si Si Si Si Hf Hf Hf Hf Si Si Si Si Hf Hf Hf Hf Si Si Si Si Hf Hf Hf Hf Si Si Si Si Hf Hf Hf Hf Si Si", "substrate_atoms": 147, "positions_from_the_learned_potential_A": [[-6.41, 8.47, 6.96], [-6.78, 6.09, 7.15], [-4.32, 6.7, 7.53], [-4.4, 9.18, 8.72], [-8.04, 5.09, 9.07], [-6.85, 7.28, 9.43], [-4.48, 6.67, 10.59], [-3.22, 8.88, 10.95], [-6.83, 4.83, 11.27], [-6.86, 7.25, 12.46], [-4.42, 7.94, 12.8], [-4.34, 5.42, 13.14], [-6.87, 4.8, 14.36], [-5.65, 7.01, 14.66], [-3.18, 7.72, 14.98], [-4.37, 5.41, 16.14], [-6.89, 6.06, 16.58], [-5.86, 8.33, 16.79], [-3.38, 7.59, 17.7], [-8.35, 4.97, 18.28], [-5.65, 5.18, 18.5], [-5.24, 13.19, 6.96], [-5.6, 10.81, 7.15], [-3.15, 11.42, 7.53], [-10.45, 4.46, 8.72], [-6.86, 9.81, 9.07], [-5.67, 12.0, 9.43], [-3.3, 11.39, 10.59], [-9.26, 4.16, 10.95], [-5.65, 9.55, 11.27], [-5.68, 11.97, 12.46], [-3.25, 12.67, 12.8], [-3.17, 10.14, 13.14], [-5.68, 9.56, 14.34], [-4.43, 11.7, 14.74], [-2.0, 12.3, 15.01], [-3.23, 10.13, 16.32], [-5.67, 10.86, 16.69], [-4.19, 12.95, 17.12], [-1.82, 11.98, 18.24], [-7.11, 9.89, 18.5], [-4.56, 9.85, 18.75], [-1.55, 8.47, 6.96], [-1.91, 6.09, 7.15], [0.54, 6.7, 7.53], [0.47, 9.18, 8.72], [-3.17, 5.09, 9.07], [-1.99, 7.28, 9.43], [0.39, 6.67, 10.59], [1.65, 8.88, 10.95], [-1.96, 4.83, 11.27], [-1.99, 7.25, 12.46], [0.44, 7.94, 12.8], [0.52, 5.42, 13.14], [-2.0, 4.8, 14.32], [-0.76, 6.98, 14.64], [1.66, 7.72, 14.97], [0.53, 5.37, 16.15], [-1.92, 6.01, 16.53], [-0.65, 8.15, 16.82], [1.53, 7.53, 18.26], [-3.12, 5.22, 18.59], [-0.63, 5.64, 18.61], [-7.59, 3.75, 6.96], [-0.73, 10.81, 7.15], [-5.5, 1.98, 7.53], [-5.58, 4.46, 8.72], [-1.99, 9.81, 9.07], [-0.81, 12.0, 9.43], [1.57, 11.39, 10.59], [-4.4, 4.16, 10.95], [-0.78, 9.55, 11.27], [-0.81, 11.97, 12.46], [-5.6, 3.22, 12.8], [1.7, 10.14, 13.14], [-0.82, 9.51, 14.3], [0.43, 11.72, 14.67], [-4.37, 2.99, 14.99], [1.7, 10.12, 16.14], [-0.76, 10.64, 16.53], [-6.83, 3.43, 16.89], [-4.34, 2.94, 18.12], [-2.01, 9.48, 18.54], [0.44, 10.19, 18.64], [2.14, 3.75, 6.96], [-11.65, 6.09, 7.15], [-9.19, 6.7, 7.53], [-9.27, 9.18, 8.72], [-12.9, 5.09, 9.07], [1.7, 2.56, 9.43], [-9.34, 6.67, 10.59], [-8.08, 8.88, 10.95], [-11.69, 4.83, 11.27], [1.69, 2.53, 12.46], [-9.29, 7.94, 12.8], [-9.21, 5.42, 13.14], [-11.73, 4.77, 14.39], [-10.5, 7.01, 14.63], [-8.07, 7.7, 14.99], [-9.27, 5.35, 16.03], [-11.66, 6.04, 16.55], [-10.36, 8.4, 16.69], [-7.61, 7.43, 18.68], [-12.63, 5.16, 18.68], [-10.27, 6.56, 18.51], [3.32, 8.47, 6.96], [2.95, 6.09, 7.15], [-8.01, 11.42, 7.53], [5.33, 9.18, 8.72], [1.69, 5.09, 9.07], [2.88, 7.28, 9.43], [-8.16, 11.39, 10.59], [6.51, 8.88, 10.95], [2.9, 4.83, 11.27], [2.87, 7.25, 12.46], [5.31, 7.94, 12.8], [-8.03, 10.14, 13.14], [2.87, 4.86, 14.22], [4.13, 7.04, 14.64], [-6.85, 12.38, 15.02], [-8.07, 10.14, 16.15], [2.85, 6.13, 16.43], [4.12, 8.35, 16.75], [-6.99, 12.6, 18.06], [1.85, 4.99, 18.45], [4.01, 6.31, 18.5], [-2.73, 3.75, 6.96], [-3.09, 1.37, 7.15], [-0.64, 1.98, 7.53], [-0.71, 4.46, 8.72], [2.87, 9.81, 9.07], [-3.16, 2.56, 9.43], [-0.79, 1.95, 10.59], [0.47, 4.16, 10.95], [4.08, 9.55, 11.27], [-3.17, 2.53, 12.46], [-0.74, 3.22, 12.8], [-0.66, 0.7, 13.14], [4.06, 9.58, 14.27], [-1.92, 2.3, 14.67], [0.51, 2.95, 14.98], [-0.63, 0.66, 16.09], [-3.16, 1.39, 16.51], [-1.98, 3.58, 16.95], [0.44, 2.92, 17.87], [2.92, 9.79, 18.42], [-1.75, 1.05, 18.48], [-4.45, 9.97, 31.44], [-8.65, 6.61, 31.44], [-1.69, 10.0, 31.04], [-6.87, 8.83, 31.05], [-6.05, 12.14, 30.57], [-10.18, 8.65, 30.55], [-3.36, 12.11, 30.68], [-8.5, 10.86, 30.67], [-1.96, 11.33, 28.77], [-6.11, 7.84, 28.76], [-8.54, 6.56, 28.63], [-4.41, 10.09, 28.66], [-10.83, 4.0, 28.13], [-7.72, 9.87, 28.1], [-10.2, 8.7, 27.92], [-6.0, 12.1, 27.92], [-8.78, 7.84, 26.25], [-3.64, 9.14, 26.25], [-6.07, 7.82, 26.08], [-1.95, 11.36, 26.1], [3.03, 5.26, 25.58], [-5.23, 11.17, 25.56], [-7.68, 9.96, 25.42], [-10.76, 3.95, 25.41], [-6.26, 9.12, 23.73], [-10.48, 5.72, 23.75], [-3.57, 9.08, 23.54], [-8.75, 7.94, 23.58], [-7.92, 11.24, 23.05], [-2.76, 12.43, 23.07], [-5.22, 11.22, 22.89], [3.07, 5.22, 22.85], [-3.78, 10.42, 21.15], [-7.97, 6.92, 21.24], [-10.39, 5.66, 21.11], [-6.23, 9.14, 21.09], [-5.41, 12.51, 20.54], [-9.47, 8.97, 20.48], [-2.75, 12.58, 20.39], [-7.74, 11.22, 20.36], [-0.32, 0.53, 31.44], [2.71, 6.61, 31.44], [-10.98, 5.28, 31.04], [4.48, 8.83, 31.05], [-1.92, 2.7, 30.57], [1.17, 8.65, 30.55], [0.77, 2.67, 30.68], [2.85, 10.86, 30.67], [-11.25, 6.61, 28.77], [5.24, 7.84, 28.76], [2.82, 6.56, 28.63], [-0.29, 0.65, 28.66], [0.53, 4.0, 28.13], [3.63, 9.87, 28.1], [1.15, 8.7, 27.92], [-1.87, 2.66, 27.92], [2.57, 7.84, 26.25], [-5.7, 13.86, 26.25], [5.28, 7.82, 26.08], [-11.24, 6.64, 26.1], [0.96, 9.98, 25.58], [-1.1, 1.73, 25.56], [3.67, 9.96, 25.42], [0.6, 3.95, 25.41], [5.09, 9.12, 23.7], [0.89, 5.7, 23.7], [-5.64, 13.82, 23.53], [2.61, 7.92, 23.59], [-3.8, 1.79, 23.02], [1.35, 2.99, 22.95], [-1.11, 1.78, 22.82], [0.99, 9.97, 22.95], [0.34, 0.95, 21.08], [3.45, 6.94, 21.13], [1.0, 5.78, 20.99], [5.13, 9.14, 21.01], [-1.26, 3.14, 20.39], [1.85, 8.98, 20.74], [1.48, 3.17, 20.22], [-3.67, 1.75, 20.29], [-2.38, 5.25, 31.44], [0.64, 11.33, 31.44], [0.37, 5.28, 31.04], [-4.81, 4.11, 31.05], [-3.99, 7.42, 30.57], [-8.12, 3.93, 30.55], [-1.29, 7.39, 30.68], [-6.44, 6.14, 30.67], [0.11, 6.61, 28.77], [-4.05, 3.12, 28.76], [0.75, 11.28, 28.63], [-2.35, 5.37, 28.66], [-1.54, 8.72, 28.13], [-5.66, 5.15, 28.1], [-8.14, 3.98, 27.92], [-3.93, 7.38, 27.92], [-6.72, 3.12, 26.25], [-1.57, 4.41, 26.25], [-4.01, 3.1, 26.08], [0.12, 6.64, 26.1], [-8.33, 5.26, 25.58], [-3.16, 6.45, 25.56], [-5.62, 5.24, 25.42], [-1.47, 8.67, 25.41], [-4.19, 4.38, 23.71], [-1.18, 10.41, 23.75], [-1.5, 4.38, 23.5], [-6.68, 3.21, 23.59], [-5.87, 6.52, 23.11], [-0.7, 7.72, 22.94], [-3.16, 6.47, 22.87], [-8.3, 5.23, 22.95], [-1.77, 5.69, 21.03], [-5.91, 2.22, 21.15], [-1.08, 10.45, 21.08], [-4.23, 4.41, 21.03], [-3.34, 7.84, 20.55], [-7.5, 4.24, 20.66], [-0.6, 7.95, 20.11], [-5.75, 6.56, 20.48]], "relaxed_positions_A": [[-6.41, 8.47, 6.96], [-6.78, 6.09, 7.15], [-4.32, 6.7, 7.53], [-4.4, 9.18, 8.72], [-8.04, 5.09, 9.07], [-6.85, 7.28, 9.43], [-4.48, 6.67, 10.59], [-3.22, 8.88, 10.95], [-6.83, 4.83, 11.27], [-6.86, 7.25, 12.46], [-4.42, 7.94, 12.8], [-4.34, 5.42, 13.14], [-6.88, 4.81, 14.33], [-5.64, 7.0, 14.65], [-3.18, 7.72, 14.99], [-4.35, 5.4, 16.16], [-6.84, 6.08, 16.59], [-5.78, 8.33, 16.79], [-3.34, 7.6, 17.71], [-8.3, 4.98, 18.27], [-5.63, 5.17, 18.53], [-5.24, 13.19, 6.96], [-5.6, 10.81, 7.15], [-3.15, 11.42, 7.53], [-10.45, 4.46, 8.72], [-6.86, 9.81, 9.07], [-5.67, 12.0, 9.43], [-3.3, 11.39, 10.59], [-9.26, 4.16, 10.95], [-5.65, 9.55, 11.27], [-5.68, 11.97, 12.46], [-3.25, 12.67, 12.8], [-3.17, 10.14, 13.14], [-5.69, 9.57, 14.33], [-4.42, 11.72, 14.74], [-1.99, 12.32, 15.01], [-3.2, 10.14, 16.34], [-5.64, 10.86, 16.68], [-4.17, 12.96, 17.11], [-1.76, 12.01, 18.26], [-7.05, 9.93, 18.52], [-4.53, 9.83, 18.75], [-1.55, 8.47, 6.96], [-1.91, 6.09, 7.15], [0.54, 6.7, 7.53], [0.47, 9.18, 8.72], [-3.17, 5.09, 9.07], [-1.99, 7.28, 9.43], [0.39, 6.67, 10.59], [1.65, 8.88, 10.95], [-1.96, 4.83, 11.27], [-1.99, 7.25, 12.46], [0.44, 7.94, 12.8], [0.52, 5.42, 13.14], [-2.0, 4.81, 14.32], [-0.76, 6.99, 14.64], [1.67, 7.72, 14.97], [0.55, 5.38, 16.17], [-1.91, 6.01, 16.53], [-0.62, 8.17, 16.82], [1.52, 7.51, 18.29], [-3.08, 5.22, 18.64], [-0.6, 5.61, 18.63], [-7.59, 3.75, 6.96], [-0.73, 10.81, 7.15], [-5.5, 1.98, 7.53], [-5.58, 4.46, 8.72], [-1.99, 9.81, 9.07], [-0.81, 12.0, 9.43], [1.57, 11.39, 10.59], [-4.4, 4.16, 10.95], [-0.78, 9.55, 11.27], [-0.81, 11.97, 12.46], [-5.6, 3.22, 12.8], [1.7, 10.14, 13.14], [-0.82, 9.52, 14.3], [0.43, 11.73, 14.67], [-4.37, 2.99, 15.01], [1.71, 10.11, 16.15], [-0.74, 10.64, 16.54], [-6.75, 3.42, 16.89], [-4.28, 2.96, 18.16], [-1.97, 9.46, 18.6], [0.45, 10.22, 18.65], [2.14, 3.75, 6.96], [-11.65, 6.09, 7.15], [-9.19, 6.7, 7.53], [-9.27, 9.18, 8.72], [-12.9, 5.09, 9.07], [1.7, 2.56, 9.43], [-9.34, 6.67, 10.59], [-8.08, 8.88, 10.95], [-11.69, 4.83, 11.27], [1.69, 2.53, 12.46], [-9.29, 7.94, 12.8], [-9.21, 5.42, 13.14], [-11.71, 4.78, 14.37], [-10.48, 7.03, 14.65], [-8.03, 7.72, 14.99], [-9.23, 5.36, 16.03], [-11.63, 6.04, 16.55], [-10.24, 8.41, 16.73], [-7.62, 7.46, 18.66], [-12.64, 5.19, 18.7], [-10.27, 6.57, 18.54], [3.32, 8.47, 6.96], [2.95, 6.09, 7.15], [-8.01, 11.42, 7.53], [5.33, 9.18, 8.72], [1.69, 5.09, 9.07], [2.88, 7.28, 9.43], [-8.16, 11.39, 10.59], [6.51, 8.88, 10.95], [2.9, 4.83, 11.27], [2.87, 7.25, 12.46], [5.31, 7.94, 12.8], [-8.03, 10.14, 13.14], [2.86, 4.85, 14.24], [4.14, 7.04, 14.65], [-6.84, 12.41, 15.02], [-8.03, 10.15, 16.16], [2.87, 6.13, 16.46], [4.18, 8.37, 16.78], [-6.95, 12.59, 18.08], [1.89, 4.96, 18.48], [4.03, 6.34, 18.52], [-2.73, 3.75, 6.96], [-3.09, 1.37, 7.15], [-0.64, 1.98, 7.53], [-0.71, 4.46, 8.72], [2.87, 9.81, 9.07], [-3.16, 2.56, 9.43], [-0.79, 1.95, 10.59], [0.47, 4.16, 10.95], [4.08, 9.55, 11.27], [-3.17, 2.53, 12.46], [-0.74, 3.22, 12.8], [-0.66, 0.7, 13.14], [4.06, 9.57, 14.27], [-1.92, 2.3, 14.67], [0.53, 2.96, 14.99], [-0.61, 0.69, 16.15], [-3.14, 1.39, 16.51], [-1.93, 3.58, 16.94], [0.46, 2.93, 17.88], [2.9, 9.81, 18.43], [-1.8, 1.06, 18.52], [-4.49, 9.95, 31.48], [-8.69, 6.59, 31.48], [-1.73, 9.98, 31.08], [-6.91, 8.81, 31.1], [-6.09, 12.12, 30.61], [-10.22, 8.63, 30.59], [-3.4, 12.09, 30.72], [-8.55, 10.84, 30.71], [-2.0, 11.31, 28.82], [-6.15, 7.82, 28.8], [-8.58, 6.54, 28.67], [-4.46, 10.07, 28.7], [-10.87, 3.98, 28.17], [-7.76, 9.85, 28.14], [-10.24, 8.68, 27.97], [-6.04, 12.08, 27.96], [-8.82, 7.82, 26.29], [-3.68, 9.12, 26.29], [-6.11, 7.8, 26.12], [-1.99, 11.34, 26.14], [2.99, 5.24, 25.62], [-5.27, 11.15, 25.6], [-7.72, 9.94, 25.46], [-10.8, 3.93, 25.45], [-6.28, 9.1, 23.76], [-10.49, 5.72, 23.78], [-3.59, 9.08, 23.57], [-8.76, 7.92, 23.62], [-7.92, 11.23, 23.09], [-2.77, 12.44, 23.09], [-5.23, 11.22, 22.92], [3.08, 5.2, 22.89], [-3.75, 10.43, 21.16], [-7.96, 6.93, 21.26], [-10.38, 5.68, 21.16], [-6.2, 9.14, 21.11], [-5.41, 12.51, 20.58], [-9.47, 8.98, 20.51], [-2.76, 12.6, 20.39], [-7.73, 11.22, 20.4], [-0.36, 0.51, 31.48], [2.67, 6.59, 31.48], [-11.02, 5.26, 31.08], [4.44, 8.81, 31.1], [-1.96, 2.68, 30.61], [1.13, 8.63, 30.59], [0.73, 2.65, 30.72], [2.81, 10.84, 30.71], [-11.29, 6.59, 28.82], [5.2, 7.82, 28.8], [2.78, 6.54, 28.67], [-0.33, 0.63, 28.7], [0.48, 3.98, 28.17], [3.59, 9.85, 28.14], [1.11, 8.68, 27.97], [-1.91, 2.64, 27.96], [2.53, 7.82, 26.29], [-5.75, 13.84, 26.29], [5.24, 7.8, 26.12], [-11.28, 6.62, 26.14], [0.92, 9.96, 25.62], [-1.14, 1.71, 25.6], [3.63, 9.94, 25.46], [0.55, 3.93, 25.45], [5.08, 9.1, 23.74], [0.88, 5.71, 23.73], [-5.66, 13.82, 23.58], [2.6, 7.91, 23.62], [-3.78, 1.79, 23.06], [1.36, 3.01, 22.99], [-1.1, 1.8, 22.85], [1.0, 9.97, 22.98], [0.36, 0.96, 21.12], [3.46, 6.96, 21.16], [1.01, 5.8, 21.02], [5.17, 9.15, 21.07], [-1.25, 3.14, 20.42], [1.85, 8.99, 20.76], [1.48, 3.18, 20.24], [-3.66, 1.73, 20.32], [-2.42, 5.23, 31.48], [0.6, 11.31, 31.48], [0.33, 5.26, 31.08], [-4.85, 4.09, 31.1], [-4.03, 7.4, 30.61], [-8.16, 3.91, 30.59], [-1.33, 7.37, 30.72], [-6.48, 6.12, 30.71], [0.06, 6.59, 28.82], [-4.09, 3.1, 28.8], [0.71, 11.26, 28.67], [-2.39, 5.35, 28.7], [-1.58, 8.7, 28.17], [-5.7, 5.13, 28.14], [-8.18, 3.96, 27.97], [-3.98, 7.36, 27.96], [-6.76, 3.1, 26.29], [-1.62, 4.39, 26.29], [-4.05, 3.08, 26.12], [0.08, 6.62, 26.14], [-8.37, 5.24, 25.62], [-3.2, 6.43, 25.6], [-5.66, 5.22, 25.46], [-1.51, 8.65, 25.45], [-4.2, 4.37, 23.74], [-1.2, 10.43, 23.77], [-1.51, 4.39, 23.53], [-6.69, 3.2, 23.62], [-5.87, 6.52, 23.14], [-0.7, 7.73, 23.0], [-3.16, 6.49, 22.89], [-8.29, 5.21, 22.99], [-1.74, 5.71, 21.03], [-5.88, 2.24, 21.18], [-1.05, 10.46, 21.11], [-4.2, 4.42, 21.07], [-3.35, 7.83, 20.56], [-7.5, 4.25, 20.68], [-0.61, 7.93, 20.16], [-5.76, 6.54, 20.5]], "largest_force_eV_per_A": 0.047}, "run_times": ["structure search with the learned potential PET-MAD and D3 (267 atoms): 466 s on 16 vCPUs (AMD EPYC).", "r²SCAN+rVV10 relaxation of a slab in our DFT code, 3 runs (120 to 267 atoms): 247 to 2,003 s each on 16 vCPUs (Intel Xeon).", "r²SCAN+rVV10 single point of a slab in our DFT code (267 atoms): 1,130 s on 60 vCPUs (Intel Xeon).", "r²SCAN+rVV10 single point of a slab in our DFT code, 2 runs (120 to 147 atoms): 266 to 304 s each on 16 vCPUs (Intel Xeon)."]}